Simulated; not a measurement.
{"formula": "Ca2ZnP2", "space_group": "Cmc2_1", "property": "piezoelectric response", "method": {"name": "r²SCAN, from the Berry phases and stresses of strained cells, the Born charges and the vibrations at Γ, at 0 K", "program": "dft", "known_error": "In our tests of r²SCAN on three crystals like wurtzite, d₃₃ was 2 to 20% from the measured one, and a soft crystal's coefficients, or those whose electrons' and atoms' parts largely cancel, can be much further off."}, "notes": ["The coefficients are the independent ones of one domain, in Voigt's notation, with x along a and y in the plane of a and b. e is for a held strain, and d for a free crystal. Both change sign in the inverted crystal.", "The remaining notes are on the crystal's structure and ground state.", "The gap in r²SCAN is typically 20 to 30% too narrow, by our tests."], "values": {"largest_longitudinal_e_C_per_m2": 0.84, "largest_longitudinal_d_pC_per_N": 17.9, "largest_shear_d_pC_per_N": 26.6, "size_of_hydrostatic_d_pC_per_N": 4.0, "largest_longitudinal_g_mV_m_per_N": 108, "largest_thickness_coupling_k2_percent": 6.0, "largest_shear_thickness_coupling_k2_percent": 11.2, "largest_clamped_film_e31f_C_per_m2": 1.07, "largest_harvesting_figure_GPa": 7.6, "e_C_per_m2": {"e15": -0.04, "e24": -0.42, "e31": 0.02, "e32": -0.64, "e33": 0.84}, "d_pC_per_N": {"d15": -0.9, "d24": -12.1, "d31": -0.5, "d32": -13.4, "d33": 17.9}, "elastic_constants_GPa": {"C11": 141, "C12": 37.2, "C13": 33.0, "C22": 100, "C23": 40.4, "C33": 78.4, "C44": 34.7, "C55": 47.7, "C66": 45.4}}, "structure": {"cell": {"a": 4.064, "b": 15.467, "c": 6.993}, "sites": [["Ca", "4a", 0, 0.0326, 0], ["Ca", "4a", 0, 0.2041, 0.333], ["Zn", "4a", 0, 0.4054, 0.1513], ["P", "4a", 0, 0.1695, 0.7367], ["P", "4a", 0, 0.4379, 0.7944]], "relaxed_in": "r²SCAN", "starting_structure": "a calculated one, made by putting other elements into a structure from the Materials Project or the Crystallography Open Database and relaxing it with the learned potential PET-OMat"}, "ground_state": {"method": "r²SCAN", "program": "dft", "energy_above_hull_meV_per_atom": 0, "magnetic_order": "none"}, "notes_on_the_results": {"notes": ["The longitudinal e is largest in size along c, at +0.84 C/m². Of that, +0.18 comes from the electrons with the atoms held, and +0.66 from the atoms' shifts, to which the vibration at 238 cm⁻¹ (69% P and 30% Ca, by kinetic energy) gives +0.39.", "A plate's most nearly longitudinal thickness vibration has a coupling k² of up to 6.0%, with the plate's normal along c. Along it, the static permittivity with the cell held is 16.1, and the stiffness against stretching is 78 GPa. A shear thickness vibration's k² is up to 11.2%, with the normal along (x, y, z) = (0.00, 0.51, 0.86). Its motion is along (x, y, z) = (0.00, 0.79, −0.62), with an e of 0.68 C/m² in size and a stiffness at zero field of 25.6 GPa. The static permittivity along that normal is 16.3.", "In a film that its substrate holds in the plane, the transverse coefficient e₃₁,f, which is the charge on its faces for a stretch in the plane, is up to 1.07 C/m² in size, with the film's normal along c. With that normal, e₃₁,f is −1.07 C/m² for a stretch along (x, y, z) = (0.00, 1.00, 0.00), against −0.34 for one across that. Of the −1.07, −0.09 comes from the electrons with the atoms held, and −0.98 from the atoms' shifts. The harvesting figure e₃₁,f²/ε is up to 7.6 GPa, with the normal along c, where the film's relative permittivity is 17.1.", "In size, the largest longitudinal d is 17.9 pC/N, along c. The largest voltage coefficient g of a plate with electrodes on its faces, which is d over the free crystal's permittivity, both along its normal, is 108 mV m/N, along c. The largest shear coefficient of any cut is 26.6 pC/N in size, with the field along (x, y, z) = (0.00, 0.54, 0.84), and the shear in a plane that contains the field. The hydrostatic coefficient, which is the polarisation that an equal pressure on all sides gives, is 4.0 pC/N in size. For a field along the polar axis, in whichever sense gives the larger result, the least of the three principal strain coefficients is −13.4 pC/N."]}, "run_times": {"this_property": ["r²SCAN DFPT Γ-point phonons, permittivity and Born charges with their ground state (10 atoms, 80 k-points, further k-points of its own for the field's response): 70 s on 16 vCPUs (AMD EPYC).", "r²SCAN single point with Berry-phase polarisation (10 atoms, 320 k-points): 24 s on 4 vCPUs (AMD EPYC).", "r²SCAN single point with Berry-phase polarisation, 6 runs (10 atoms, 320 k-points): 8 to 15 s each on 16 vCPUs (AMD EPYC), summing to 75 s.", "Together these used 40 vCPU-minutes."]}}